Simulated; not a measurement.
{"material": "AuIn₂ on ZnO(0001)", "family": "contacts to zinc oxide and gallium oxide", "design": {"semiconductor": "ZnO", "face": "(0001)", "contact": "AuIn2"}, "name": "AuIn₂ on ZnO(0001)", "semiconductor": "ZnO", "semiconductor_face": "(0001)", "contact": "AuIn2", "contact_structure": "relaxed from COD 9009001", "contact_space_group": "Fm-3m", "spin": "none, so any magnetic order is left out", "terminating_element": null, "segregated_element": null, "method": "Periodic cells of alternating semiconductor and contact, each with two interfaces and its own orientation of the contact, which takes the strain. The learned potential PET-MAD chose each cell's endings and arrangement. Our DFT code then relaxed all but the semiconductor's middle in r²SCAN (PAW, 480 eV). A barrier joins r²SCAN's Fermi level to the bulk's HSE06 band edges through the electrostatic potential in that middle, with spin–orbit coupling in the valence edge. It is the named face's, and the interface energy is the mean of that face's and the opposite one's. The interface energy is against the bulk semiconductor and the strained contact, whose strain energy is the learned potential's, at the chemical potentials given, which are in the middle of any range that is left free, and against the pure element for any added atoms. That with no reservoir has each cell at the potentials that favour it least, of those that the two crystals allow. A relaxation has settled once its forces are under 0.12 eV/Å and the next step promises under 0.03 eV, or once they are under 0.35 eV/Å and two steps have gained under 0.03 eV.", "check_against_measurements": {"summary": "This method failed its comparison with measurements on such contacts. Against published electron barriers of 28 contacts on ZnO and β-Ga₂O₃, it was 0.57 eV off (root mean square), and 0.28 eV too low on average. The difference between two contacts was 0.75 eV off, which is worse than the 0.25 eV of predicting none, as it makes barriers vary with the metal far more than measured ones do. Compounds and interface energies are unchecked. That comparison came before the search was made to favour stoichiometric faces, and a rerun of most of its cases was still worse than predicting none. The calculated gaps of ZnO and β-Ga₂O₃ are only 2.50 and 4.19 eV, against a measured 3.35 (as quoted in Allen's thesis, University of Canterbury, 2008) and 4.88 (as quoted by Mock et al., Physical Review B 96, 245205, 2017), so hole barriers are probably too low. So these values are this method's, and aren't known to be a real contact's.", "properties": {}}, "notes": ["with one cell, the barrier is that of the arrangement found, and another search could give a different one", "on this polar face the barrier is rough, as the potential's slope in the semiconductor's middle is followed in a straight line to the face", "every interface is clean and at 0 K; the search lets the outer 3 to 4 Å of each crystal mix, which for a reactive metal can take up most or all of the contact, as that may be only 11 Å thick", "the search is short and can miss the lowest arrangement, and the barriers have no image lowering or band bending", "the k-mesh is shifted to leave out the zone's centre, so states at a band's very edge aren't sampled; a negative barrier means that the Fermi level lies in the band, and its size is rough", "VASP supplied the band edges' small steps from the k-mesh to the true extrema, and the spin–orbit shift", "in choosing the cells, any more or less O than a stoichiometric face has was priced at whichever end of the semiconductor's range of chemical potentials favours it least", "the search could add or remove outer atoms, so the element that meets the contact needn't be the one that usually ends this face"], "caution": "Some of these results are doubtful; see the notes after them.", "electron_barrier_eV": -0.39, "hole_barrier_eV": 2.89, "hse06_band_gap_eV": 2.5, "interface_energy_J_per_m2": 1.29, "interface_energy_with_no_reservoir_J_per_m2": 1.32, "values_are": "means over the cells", "cells_without_a_result": 0, "barrier_standard_error_eV": 0.27, "barrier_standard_error_is": "from the 0.27 eV by which such a contact's cells usually scatter", "chemical_potentials_against_the_elements_eV": {"Zn": -1.64, "O": -1.64, "Au": -0.47, "In": -0.23}, "cells": [{"contact_face": "(111)", "contact_strains_percent": [6.5, 6.5], "area_angstrom2": 63.6, "formula": "Au11In23O63Zn63", "electron_barrier_eV": -0.39, "hole_barrier_eV": 2.89, "interface_energy_J_per_m2": 1.29, "rough_electron_barrier_at_the_opposite_face_eV": 0.3, "depth_of_the_deepest_atom_whose_bonding_differs_from_the_bulks_angstrom": 5.1, "k_mesh": [4, 4, 1], "largest_force_eV_per_angstrom": 0.166, "relaxation_settled": true, "thickest_mixed_layer_angstrom": 0.0, "contact_atoms": 34, "contact_atoms_over_3.6_angstrom_from_the_semiconductors": 20, "structure_from_the_learned_potential": {"lattice_angstrom": [[-1.619, 8.415, 0.0], [-6.478, -5.61, 0.0], [-0.412, 0.559, 37.15]], "species": ["Au", "Au", "In", "In", "In", "In", "In", "In", "O", "O", "O", "O", "O", "O", "O", "Zn", "Zn", "Zn", "Zn", "Zn", "Zn", "Zn", "O", "O", "O", "O", "O", "O", "O", "Zn", "Zn", "Zn", "Zn", "Zn", "Zn", "Zn", "O", "O", "O", "O", "O", "O", "O", "Zn", "Zn", "Zn", "Zn", "Zn", "Zn", "Zn", "O", "O", "O", "O", "O", "O", "O", "Zn", "Zn", "Zn", "Zn", "Zn", "Zn", "Zn", "O", "O", "O", "O", "O", "O", "O", "Zn", "Zn", "Zn", "Zn", "Zn", "Zn", "Zn", "O", "O", "O", "O", "O", "O", "O", "Zn", "Zn", "Zn", "Zn", "Zn", "Zn", "Zn", "O", "O", "O", "O", "O", "O", "O", "Zn", "Zn", "Zn", "Zn", "Zn", "Zn", "Zn", "Zn", "Zn", "Zn", "O", "O", "O", "Zn", "O", "O", "Zn", "Zn", "O", "O", "Zn", "O", "Zn", "O", "Zn", "O", "Zn", "Zn", "O", "O", "O", "O", "Zn", "Zn", "Zn", "In", "In", "In", "Au", "Au", "Au", "In", "In", "In", "In", "In", "Au", "Au", "Au", "In", "In", "In", "In", "In", "In", "Au", "Au", "Au", "In", "In", "In"], "cartesian_positions_angstrom": [[-6.689, 1.874, -14.556], [-3.274, -0.059, -13.019], [-4.532, 2.71, -13.057], [-3.396, 5.71, -12.997], [-4.8, -2.752, -12.972], [-1.571, 2.897, -12.96], [-0.457, 0.159, -12.953], [-6.157, -0.185, -12.929], [-4.85, 2.794, -10.842], [-0.023, 0.011, -10.794], [-3.236, 5.609, -10.782], [-4.853, -2.824, -10.763], [-6.468, 0.008, -10.773], [-1.617, 2.834, -10.736], [-3.242, -0.009, -10.676], [-6.481, 1.895, -10.17], [-4.848, 4.643, -10.131], [-3.239, 1.86, -10.119], [-6.482, -3.737, -10.103], [-1.616, 4.702, -10.108], [-1.631, -0.943, -10.093], [-4.846, -0.946, -10.085], [-6.476, 1.877, -8.196], [-4.857, 4.67, -8.17], [-6.476, -3.742, -8.148], [-1.617, 4.684, -8.151], [-3.238, 1.879, -8.151], [-4.863, -0.94, -8.129], [-1.612, -0.942, -8.134], [-3.236, 0.005, -7.51], [-6.478, 0.016, -7.51], [-4.863, 2.8, -7.512], [-1.619, 2.81, -7.508], [-8.088, 2.799, -7.507], [-4.854, -2.812, -7.501], [-3.244, 5.602, -7.5], [-4.857, -2.806, -5.536], [-6.478, 0.006, -5.543], [-3.239, 0.003, -5.54], [-4.86, 2.805, -5.546], [0.002, 0.0, -5.541], [-1.619, 2.808, -5.54], [-3.24, 5.608, -5.536], [-6.48, -3.74, -4.9], [-1.617, 4.676, -4.9], [-4.859, -0.933, -4.903], [-6.478, 1.871, -4.897], [-1.62, -0.934, -4.902], [-3.239, 1.872, -4.902], [-4.859, 4.672, -4.898], [-6.478, -3.74, -2.929], [-1.619, 4.675, -2.929], [-4.858, -0.935, -2.929], [-6.478, 1.87, -2.929], [-1.619, -0.935, -2.929], [-3.239, 1.87, -2.929], [-4.858, 4.675, -2.929], [-4.858, -2.805, -2.296], [-6.478, 0.0, -2.296], [-3.239, 0.0, -2.296], [-4.858, 2.805, -2.296], [0.0, 0.0, -2.296], [-1.619, 2.805, -2.296], [-3.239, 5.61, -2.296], [-4.858, -2.805, -0.316], [-6.478, 0.0, -0.316], [-3.239, 0.0, -0.316], [-4.858, 2.805, -0.316], [0.0, 0.0, -0.316], [-1.619, 2.805, -0.316], [-3.239, 5.61, -0.316], [-6.478, -3.74, 0.316], [-1.619, 4.675, 0.316], [-4.858, -0.935, 0.316], [-6.478, 1.87, 0.316], [-1.619, -0.935, 0.316], [-3.239, 1.87, 0.316], [-4.858, 4.675, 0.316], [-6.478, -3.74, 2.296], [-1.619, 4.675, 2.296], [-4.858, -0.935, 2.296], [-6.478, 1.87, 2.296], [-1.619, -0.935, 2.296], [-3.239, 1.87, 2.296], [-4.858, 4.675, 2.296], [-4.858, -2.805, 2.929], [-6.478, 0.0, 2.929], [-3.239, 0.0, 2.929], [-4.858, 2.805, 2.929], [0.0, 0.0, 2.929], [-1.619, 2.805, 2.929], [-3.239, 5.61, 2.929], [-4.865, -2.798, 4.945], [-6.482, -0.008, 4.904], [-3.234, 0.005, 4.942], [-4.854, 2.81, 4.905], [-0.007, 0.006, 4.903], [-1.624, 2.806, 4.92], [-3.245, 5.6, 4.943], [-6.496, -3.734, 5.523], [-1.62, 4.66, 5.53], [-4.856, -0.923, 5.52], [-6.479, 1.872, 5.638], [-1.617, -0.944, 5.514], [-3.231, 1.879, 5.53], [-4.872, 4.673, 5.526], [-5.093, 2.668, 7.705], [-6.489, 0.271, 7.7], [-7.875, 2.684, 7.704], [-6.534, -3.789, 7.551], [-1.555, 4.664, 7.558], [-3.27, 1.938, 7.558], [-4.933, -2.796, 8.07], [-4.894, 4.637, 7.579], [-4.881, -0.881, 7.57], [-3.212, 5.564, 8.079], [-3.204, 0.053, 8.085], [-1.574, -0.936, 7.562], [-6.493, 1.876, 8.89], [-1.628, 2.808, 8.3], [-4.899, -2.806, 10.088], [-4.89, 4.683, 10.5], [-3.233, 5.598, 10.096], [-4.849, -0.926, 10.537], [-3.23, 0.02, 10.104], [-1.629, -0.958, 10.592], [-6.483, 1.866, 10.791], [-1.63, 2.803, 10.324], [-6.441, -0.094, 11.147], [-4.811, 2.898, 11.135], [-1.724, 8.419, 11.185], [-1.788, 4.631, 11.136], [-3.141, 1.759, 11.141], [-6.447, -3.583, 11.146], [-6.073, -0.338, 13.409], [-4.782, 3.367, 13.395], [-1.994, 8.189, 13.462], [-5.444, -3.36, 13.565], [-2.427, 5.367, 13.574], [-3.512, 0.848, 13.583], [-1.621, 2.769, 14.254], [-3.214, -1.826, 14.282], [-2.11, 5.704, 16.324], [-3.887, 0.985, 16.336], [-5.361, -3.79, 16.319], [-3.241, -1.836, 17.13], [-6.499, 1.91, 17.217], [-1.653, 2.839, 17.107], [-5.954, -0.959, 17.762], [-1.11, 0.057, 17.775], [-4.298, 3.792, 17.827], [-3.059, -1.863, 19.923], [-6.305, 1.808, 19.955], [-1.573, 2.783, 19.959], [-5.913, -0.93, 20.543], [-0.97, 0.019, 20.533], [-4.23, 3.705, 20.637], [-2.125, 5.557, 21.642], [-3.673, 0.827, 21.469], [-5.221, -3.496, 21.45]]}, "structure_relaxed_in_r2scan": {"lattice_angstrom": [[-1.619, 8.415, 0.0], [-6.478, -5.61, 0.0], [-0.377, 0.461, 37.147]], "species": ["Au", "Au", "In", "In", "In", "In", "In", "In", "O", "O", "O", "O", "O", "O", "O", "Zn", "Zn", "Zn", "Zn", "Zn", "Zn", "Zn", "O", "O", "O", "O", "O", "O", "O", "Zn", "Zn", "Zn", "Zn", "Zn", "Zn", "Zn", "O", "O", "O", "O", "O", "O", "O", "Zn", "Zn", "Zn", "Zn", "Zn", "Zn", "Zn", "O", "O", "O", "O", "O", "O", "O", "Zn", "Zn", "Zn", "Zn", "Zn", "Zn", "Zn", "O", "O", "O", "O", "O", "O", "O", "Zn", "Zn", "Zn", "Zn", "Zn", "Zn", "Zn", "O", "O", "O", "O", "O", "O", "O", "Zn", "Zn", "Zn", "Zn", "Zn", "Zn", "Zn", "O", "O", "O", "O", "O", "O", "O", "Zn", "Zn", "Zn", "Zn", "Zn", "Zn", "Zn", "Zn", "Zn", "Zn", "O", "O", "O", "Zn", "O", "O", "Zn", "Zn", "O", "O", "Zn", "O", "Zn", "O", "Zn", "O", "Zn", "Zn", "O", "O", "O", "O", "Zn", "Zn", "Zn", "In", "In", "In", "Au", "Au", "Au", "In", "In", "In", "In", "In", "Au", "Au", "Au", "In", "In", "In", "In", "In", "In", "Au", "Au", "Au", "In", "In", "In"], "cartesian_positions_angstrom": [[-6.639, 1.958, -14.559], [-3.286, -0.137, -12.995], [-4.516, 2.805, -13.056], [-3.387, 5.698, -12.999], [-4.824, -2.789, -12.939], [-1.538, 2.912, -12.934], [-0.483, 0.15, -12.975], [-6.155, -0.17, -12.986], [-4.851, 2.793, -10.813], [-0.025, 0.003, -10.786], [-3.232, 5.61, -10.76], [-4.86, -2.827, -10.718], [-6.462, 0.006, -10.791], [-1.614, 2.826, -10.702], [-3.245, -0.01, -10.603], [-6.482, 1.887, -10.189], [-4.841, 4.647, -10.126], [-3.243, 1.865, -10.113], [-6.486, -3.754, -10.091], [-1.606, 4.706, -10.115], [-1.625, -0.945, -10.088], [-4.859, -0.945, -10.082], [-6.478, 1.874, -8.19], [-4.857, 4.668, -8.15], [-6.478, -3.748, -8.123], [-1.614, 4.684, -8.141], [-3.24, 1.883, -8.126], [-4.871, -0.942, -8.107], [-1.61, -0.946, -8.111], [-3.238, 0.004, -7.527], [-6.48, 0.019, -7.513], [-4.869, 2.798, -7.52], [-1.618, 2.813, -7.514], [-8.086, 2.794, -7.51], [-4.854, -2.814, -7.507], [-3.241, 5.598, -7.505], [-4.856, -2.808, -5.528], [-6.478, 0.005, -5.533], [-3.238, 0.001, -5.537], [-4.861, 2.803, -5.538], [0.003, -0.003, -5.531], [-1.618, 2.807, -5.532], [-3.24, 5.605, -5.527], [-6.479, -3.741, -4.911], [-1.616, 4.675, -4.909], [-4.856, -0.934, -4.915], [-6.476, 1.87, -4.905], [-1.622, -0.935, -4.914], [-3.239, 1.869, -4.914], [-4.858, 4.67, -4.908], [-6.478, -3.74, -2.929], [-1.619, 4.675, -2.929], [-4.858, -0.935, -2.929], [-6.478, 1.87, -2.929], [-1.619, -0.935, -2.929], [-3.239, 1.87, -2.929], [-4.858, 4.675, -2.929], [-4.858, -2.805, -2.296], [-6.478, 0.0, -2.296], [-3.239, 0.0, -2.296], [-4.858, 2.805, -2.296], [0.0, 0.0, -2.296], [-1.619, 2.805, -2.296], [-3.239, 5.61, -2.296], [-4.858, -2.805, -0.316], [-6.478, 0.0, -0.316], [-3.239, 0.0, -0.316], [-4.858, 2.805, -0.316], [0.0, 0.0, -0.316], [-1.619, 2.805, -0.316], [-3.239, 5.61, -0.316], [-6.478, -3.74, 0.316], [-1.619, 4.675, 0.316], [-4.858, -0.935, 0.316], [-6.478, 1.87, 0.316], [-1.619, -0.935, 0.316], [-3.239, 1.87, 0.316], [-4.858, 4.675, 0.316], [-6.478, -3.74, 2.296], [-1.619, 4.675, 2.296], [-4.858, -0.935, 2.296], [-6.478, 1.87, 2.296], [-1.619, -0.935, 2.296], [-3.239, 1.87, 2.296], [-4.858, 4.675, 2.296], [-4.858, -2.805, 2.929], [-6.478, 0.0, 2.929], [-3.239, 0.0, 2.929], [-4.858, 2.805, 2.929], [0.0, 0.0, 2.929], [-1.619, 2.805, 2.929], [-3.239, 5.61, 2.929], [-4.866, -2.788, 4.938], [-6.485, 0.003, 4.909], [-3.238, 0.011, 4.928], [-4.847, 2.811, 4.902], [-0.01, 0.012, 4.897], [-1.628, 2.81, 4.912], [-3.246, 5.599, 4.934], [-6.498, -3.726, 5.526], [-1.62, 4.664, 5.538], [-4.858, -0.912, 5.533], [-6.478, 1.879, 5.643], [-1.622, -0.94, 5.507], [-3.229, 1.88, 5.551], [-4.875, 4.674, 5.533], [-5.061, 2.686, 7.769], [-6.492, 0.189, 7.825], [-7.914, 2.705, 7.733], [-6.546, -3.776, 7.537], [-1.565, 4.644, 7.553], [-3.268, 1.92, 7.568], [-4.939, -2.8, 8.085], [-4.885, 4.648, 7.571], [-4.869, -0.888, 7.564], [-3.203, 5.589, 8.09], [-3.194, 0.04, 8.149], [-1.588, -0.93, 7.524], [-6.515, 1.868, 8.845], [-1.635, 2.794, 8.334], [-4.911, -2.823, 10.076], [-4.874, 4.697, 10.444], [-3.214, 5.619, 10.077], [-4.819, -0.958, 10.612], [-3.194, -0.02, 10.148], [-1.612, -0.985, 10.785], [-6.473, 1.857, 10.79], [-1.632, 2.766, 10.33], [-6.456, -0.111, 11.062], [-4.81, 2.907, 11.039], [-1.677, 8.393, 11.284], [-1.79, 4.611, 11.109], [-3.162, 1.754, 11.153], [-6.45, -3.616, 11.18], [-6.167, -0.465, 13.36], [-4.752, 3.528, 13.312], [-1.599, 8.082, 13.647], [-5.488, -3.272, 13.569], [-2.504, 5.359, 13.516], [-3.743, 0.92, 13.561], [-1.72, 2.719, 14.254], [-3.23, -1.716, 14.273], [-2.176, 5.652, 16.33], [-3.883, 0.977, 16.346], [-5.354, -3.72, 16.329], [-3.205, -1.813, 17.111], [-6.531, 1.887, 17.104], [-1.683, 2.834, 17.108], [-5.992, -0.947, 17.806], [-1.112, 0.094, 17.886], [-4.361, 3.774, 17.897], [-3.015, -1.895, 19.927], [-6.272, 1.806, 19.884], [-1.538, 2.79, 20.008], [-5.908, -0.928, 20.567], [-0.922, 0.033, 20.624], [-4.162, 3.655, 20.69], [-2.045, 5.593, 21.654], [-3.69, 0.782, 21.496], [-5.144, -3.507, 21.448]]}}], "notes_on_the_results": {"notes": ["at electron barriers under 0.37 eV the Fermi level is inside r²SCAN's own conduction band, whose electrons may hold the barrier up"]}, "run_times": ["structure search with the learned potential PET-MAD (160 atoms): 465 s on 16 vCPUs (Intel Xeon).", "r²SCAN relaxation in our DFT code (160 atoms): 504 s on 16 vCPUs (Intel Xeon).", "r²SCAN single point in our DFT code (160 atoms): 1,442 s on 16 vCPUs (Intel Xeon)."]}